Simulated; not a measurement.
{"series": "Ions by the loss of H from BH2X, in the gas", "what_changes": "the ligand X", "about": "These values are gathered from the members' own records, and the series may have further members that aren't given here. A pair of members is compared in the methods that have both. The methods disagree on it if two put it in opposite orders, each by more than any stated margin, and it's otherwise too close to tell if one is within that margin. Signs are counted likewise. A percentage is null where the mean size is within the margin. Agreement between methods doesn't show that they're right.", "quantities": [{"quantity": "the threshold at 0 K of dissociative attachment, with the electron on what is lost, in eV"}, {"quantity": "the threshold at 0 K of dissociative ionisation, in eV", "methods_and_checks": ["A threshold is the least energy that an electron has to bring for the parts at rest, with no barrier or resonance calculated, and a negative one means that the step gives out energy. Single points in PySCF, in a triple-zeta basis with diffuse functions (quadruple zeta for CCSD(T)), on ωB97X-D3(BJ) structures, with a shared spin–orbit shift and, unless the value is vertical, zero-point energy. A member may never have been made. Each ion has the lowest form that any start reached. Other isomers weren't searched for, and may lie lower. The check that follows covers only the members that are marked as within it. On 16 measured thresholds of dissociative ionisation (of halomethanes, three hydrides and three carbonyls), ωB97M-V is off by a mean of 0.25 eV (2.1%), which passes the limit of 3% that was set beforehand, as do its trends."], "members": [{"member": "e⁻ + BH3 → BH2⁺ + H + 2 e⁻ (X = H)", "ωB97M-V": 12.68, "PBE0-D3(BJ)": 12.74, "r²SCAN-D4": 12.83, "B2GP-PLYP-D3(BJ)": 12.61, "CCSD(T)": 12.69}, {"member": "e⁻ + BH2Me → BHMe⁺ + H + 2 e⁻ (X = Me)", "ωB97M-V": 11.31, "PBE0-D3(BJ)": 11.32, "r²SCAN-D4": 11.35, "B2GP-PLYP-D3(BJ)": 11.3, "CCSD(T)": 11.41}, {"member": "e⁻ + BH2Et → BHEt⁺ + H + 2 e⁻ (X = Et)", "ωB97M-V": 11.19, "PBE0-D3(BJ)": 11.18, "r²SCAN-D4": 11.21, "B2GP-PLYP-D3(BJ)": 11.16, "CCSD(T)": 11.29}, {"member": "e⁻ + BH2(iPr) → BH(iPr)⁺ (rearranged) + H + 2 e⁻ (X = iPr, isopropyl)", "note": "BH(iPr)⁺ has 1 new B–C contact at a bonding distance (1.75 Å). So this value isn't comparable with an intact ion's.", "ωB97M-V": 10.96, "PBE0-D3(BJ)": 10.88, "r²SCAN-D4": 10.87, "B2GP-PLYP-D3(BJ)": 10.98, "CCSD(T)": 11.12}, {"member": "e⁻ + BH2(tBu) → BH(tBu)⁺ (rearranged) + H + 2 e⁻ (X = tBu, tert-butyl)", "note": "BH(tBu)⁺ has 1 stretched or broken C–C bond (2.72 Å) and 1 new B–C contact at a bonding distance (1.55 Å). So this value isn't comparable with an intact ion's."}, {"member": "e⁻ + BH2(CF3) → BH(CF3)⁺ + H + 2 e⁻ (X = CF3, trifluoromethyl)", "ωB97M-V": 13.37, "PBE0-D3(BJ)": 13.34, "r²SCAN-D4": 13.38, "B2GP-PLYP-D3(BJ)": 13.37, "CCSD(T)": 13.43}, {"member": "e⁻ + BH2(vinyl) → BH(vinyl)⁺ + H + 2 e⁻ (X = vinyl, vinyl)", "ωB97M-V": 11.26, "PBE0-D3(BJ)": 11.27, "r²SCAN-D4": 11.29, "B2GP-PLYP-D3(BJ)": 11.24, "CCSD(T)": 11.38}, {"member": "e⁻ + BH2Ph → BHPh⁺ + H + 2 e⁻ (X = Ph)", "ωB97M-V": 10.91, "PBE0-D3(BJ)": 10.86, "r²SCAN-D4": 10.87, "B2GP-PLYP-D3(BJ)": 10.85, "CCSD(T)": 11.01}, {"member": "e⁻ + BH2(SiH3) → BH(SiH3)⁺ + H + 2 e⁻ (X = SiH3, silyl)", "ωB97M-V": 11.78, "PBE0-D3(BJ)": 11.82, "r²SCAN-D4": 11.88, "B2GP-PLYP-D3(BJ)": 11.73, "CCSD(T)": 11.8}, {"member": "e⁻ + BH2(SiMe3) → BH(SiMe3)⁺ + H + 2 e⁻ (X = SiMe3, trimethylsilyl)", "ωB97M-V": 11.1, "PBE0-D3(BJ)": 11.07, "r²SCAN-D4": 11.12, "B2GP-PLYP-D3(BJ)": 11.05, "CCSD(T)": 11.14}, {"member": "e⁻ + BH2F → BHF⁺ + H + 2 e⁻ (X = F)", "ωB97M-V": 12.31, "PBE0-D3(BJ)": 12.37, "r²SCAN-D4": 12.39, "B2GP-PLYP-D3(BJ)": 12.31, "CCSD(T)": 12.36}, {"member": "e⁻ + BH2Br → BHBr⁺ + H + 2 e⁻ (X = Br)", "ωB97M-V": 11.83, "PBE0-D3(BJ)": 11.85, "r²SCAN-D4": 11.86, "B2GP-PLYP-D3(BJ)": 11.78, "CCSD(T)": 11.86}, {"member": "e⁻ + BH2I → BHI⁺ + H + 2 e⁻ (X = I)", "ωB97M-V": 11.68, "PBE0-D3(BJ)": 11.66, "r²SCAN-D4": 11.67, "B2GP-PLYP-D3(BJ)": 11.57, "CCSD(T)": 11.64}, {"member": "e⁻ + BH2(NCO) → BH(NCO)⁺ + H + 2 e⁻ (X = NCO, isocyanato)", "ωB97M-V": 11.23, "PBE0-D3(BJ)": 11.28, "r²SCAN-D4": 11.32, "B2GP-PLYP-D3(BJ)": 11.22, "CCSD(T)": 11.32}, {"member": "e⁻ + BH2(NH2) → BH(NH2)⁺ + H + 2 e⁻ (X = NH2, amido)", "ωB97M-V": 11.34, "PBE0-D3(BJ)": 11.38, "r²SCAN-D4": 11.4, "B2GP-PLYP-D3(BJ)": 11.33, "CCSD(T)": 11.44}, {"member": "e⁻ + BH2(NHMe) → BH(NHMe)⁺ + H + 2 e⁻ (X = NHMe, methylamido)", "ωB97M-V": 11.06, "PBE0-D3(BJ)": 11.09, "r²SCAN-D4": 11.12, "B2GP-PLYP-D3(BJ)": 11.03, "CCSD(T)": 11.15}, {"member": "e⁻ + BH2(NHtBu) → BH(NHtBu)⁺ + H + 2 e⁻ (X = NHtBu, tert-butylamido)", "ωB97M-V": 10.61, "PBE0-D3(BJ)": 10.6, "r²SCAN-D4": 10.61, "B2GP-PLYP-D3(BJ)": 10.58, "CCSD(T)": 10.72}, {"member": "e⁻ + BH2(NMe2) → BH(NMe2)⁺ + H + 2 e⁻ (X = NMe2, dimethylamido)", "ωB97M-V": 10.83, "PBE0-D3(BJ)": 10.83, "r²SCAN-D4": 10.85, "B2GP-PLYP-D3(BJ)": 10.76, "CCSD(T)": 10.9}, {"member": "e⁻ + BH2(NEtMe) → BH(NEtMe)⁺ + H + 2 e⁻ (X = NEtMe, ethylmethylamido)", "ωB97M-V": 10.65, "PBE0-D3(BJ)": 10.64, "r²SCAN-D4": 10.66, "B2GP-PLYP-D3(BJ)": 10.61, "CCSD(T)": 10.74}, {"member": "e⁻ + BH2(NEt2) → BH(NEt2)⁺ + H + 2 e⁻ (X = NEt2, diethylamido)", "ωB97M-V": 10.49, "PBE0-D3(BJ)": 10.46, "r²SCAN-D4": 10.48, "B2GP-PLYP-D3(BJ)": 10.45, "CCSD(T)": 10.59}, {"member": "e⁻ + BH2(NiPr2) → BH(NiPr2)⁺ + H + 2 e⁻ (X = NiPr2, diisopropylamido)", "ωB97M-V": 10.24, "r²SCAN-D4": 10.2, "CCSD(T)": 10.34}, {"member": "e⁻ + BH2(OH) → BH(OH)⁺ + H + 2 e⁻ (X = OH, hydroxo)", "ωB97M-V": 11.28, "PBE0-D3(BJ)": 11.33, "r²SCAN-D4": 11.36, "B2GP-PLYP-D3(BJ)": 11.27, "CCSD(T)": 11.38}, {"member": "e⁻ + BH2(OMe) → BH(OMe)⁺ + H + 2 e⁻ (X = OMe, methoxo)", "ωB97M-V": 10.69, "PBE0-D3(BJ)": 10.73, "r²SCAN-D4": 10.76, "B2GP-PLYP-D3(BJ)": 10.63, "CCSD(T)": 10.76}, {"member": "e⁻ + BH2(OEt) → BH(OEt)⁺ + H + 2 e⁻ (X = OEt, ethoxo)", "ωB97M-V": 10.49, "PBE0-D3(BJ)": 10.53, "r²SCAN-D4": 10.55, "CCSD(T)": 10.58}, {"member": "e⁻ + BH2(OiPr) → BH(OiPr)⁺ + H + 2 e⁻ (X = OiPr, isopropoxo)", "ωB97M-V": 10.32, "PBE0-D3(BJ)": 10.35, "r²SCAN-D4": 10.36, "B2GP-PLYP-D3(BJ)": 10.26, "CCSD(T)": 10.41}, {"member": "e⁻ + BH2(OtBu) → BH(OtBu)⁺ + H + 2 e⁻ (X = OtBu, tert-butoxo)", "ωB97M-V": 10.06, "PBE0-D3(BJ)": 10.09, "r²SCAN-D4": 10.08, "B2GP-PLYP-D3(BJ)": 9.99}, {"member": "e⁻ + BH2(OSiMe3) → BH(OSiMe3)⁺ + H + 2 e⁻ (X = OSiMe3, trimethylsiloxo)", "ωB97M-V": 9.86, "PBE0-D3(BJ)": 9.86, "r²SCAN-D4": 9.92, "B2GP-PLYP-D3(BJ)": 9.83, "CCSD(T)": 9.97}, {"member": "e⁻ + BH2(SMe) → BH(SMe)⁺ + H + 2 e⁻ (X = SMe, methanethiolato)", "ωB97M-V": 11.47, "PBE0-D3(BJ)": 11.5, "r²SCAN-D4": 11.51, "B2GP-PLYP-D3(BJ)": 11.42, "CCSD(T)": 11.53}]}, {"quantity": "the threshold at 0 K of dissociative attachment, with the electron on what remains, in eV"}]}